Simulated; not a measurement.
{"formula": "Y2IrB10", "space_group": "Pbam", "property": "relaxed structure and formation energy", "method": {"name": "r²SCAN", "program": "dft", "known_error": "On alloys and other crystals with few anions or none in our tests, it missed measured formation enthalpies by 0.05 eV per atom and volumes by 1.5% on average. Its competing phases and elements may have used one too. Put on one zero, their energies agreed within 0.13 meV per atom in nine of ten, but about one magnetic run in fifty ended in another state."}, "notes": ["A learned potential took the relaxation's first steps, and DFT finished it. No distortion of lower symmetry was looked for, except any that an order of spins or orbitals brings, so the crystal may be unstable against one.", "The values with spin–orbit coupling rest on a further run, with no atom moved. All the others leave it out.", "The hull is built from a list of measured and predicted phases of these elements, in the same method. Most of those were relaxed by a learned potential and then loosely by DFT, which in a few left the potential's cell as it was.", "In our tests the cohesive energies of 22 transition metals missed by 0.4 eV per atom on average, and a compound carries its elements' errors in proportion.", "The states at the Fermi level are averaged over about 0.1 eV.", "A label such as B1 counts that element's sites, in the structure's order.", "The formation energy is relative to hcp Y (ferromagnetic in r²SCAN, unlike the real metal; the moments lower that metal by about 40 meV per Y atom), fcc Ir and α-rhombohedral B.", "Our list of phases has no other structure of this formula, so none was compared."], "structure": {"cell": {"a": 5.67, "b": 11.318, "c": 4.168}, "sites": [["Y", "4g", 0.2063, 0.3661, 0], ["Ir", "2b", 0, 0, 0.5], ["B", "4h", 0.0552, 0.1929, 0.5], ["B", "4h", 0.119, 0.5425, 0.5], ["B", "4h", 0.1371, 0.6972, 0.5], ["B", "8i", 0.2195, 0.1189, 0.1989]], "relaxed_in": "r²SCAN", "before_relaxation": {"source": "a calculated one from the Alexandria database", "space_group": "Pbam", "cell": {"a": 5.698, "b": 11.345, "c": 4.178}, "sites": [["Y", "4g", 0.204, 0.3656, 0], ["Ir", "2b", 0, 0, 0.5], ["B", "4h", 0.056, 0.1933, 0.5], ["B", "4h", 0.1187, 0.5425, 0.5], ["B", "4h", 0.1366, 0.6972, 0.5], ["B", "8i", 0.2201, 0.1192, 0.1987]]}}, "values": {"formation_energy_eV_per_atom": -0.602, "energy_above_hull_meV_per_atom": 0, "cohesive_energy_eV_per_atom": 6.55, "band_gap_eV": 0.0, "states_at_fermi_level_per_eV_per_atom": 0.15, "unenhanced_sommerfeld_coefficient_mJ_per_K2_per_mol_of_atoms": 0.34, "density_g_per_cm3": 5.94, "volume_Å3_per_atom": 10.29, "magnetic_order": "none", "formation_energy_with_spin_orbit_eV_per_atom": -0.6, "band_gap_with_spin_orbit_eV": 0.0, "states_at_fermi_level_with_spin_orbit_per_eV_per_atom": 0.15, "dimensions_of_bonding": 3, "is_polar": false, "nearest_neighbours_Å": {"B–B": 1.65, "Ir–B": 2.21, "Y–B": 2.89}, "neighbours": {"Y": "20 B at 2.89 to 3.03 Å and 2 Ir at 3.07 Å", "Ir": "8 B (4 at 2.21 and 4 at 2.22 Å) and 4 Y at 3.07 Å", "B1": "4 B (1 at 1.65, 1 at 1.75 and 2 at 1.77 Å), 1 Ir at 2.21 Å and 4 Y (2 at 2.95 and 2 at 2.99 Å)", "B2": "4 B (1 at 1.66, 1 at 1.75 and 2 at 1.78 Å), 1 Ir at 2.21 Å and 4 Y (2 at 2.93 and 2 at 2.97 Å)", "B3": "5 B (1 at 1.65, 2 at 1.74 and 2 at 1.75 Å) and 4 Y (2 at 2.94 and 2 at 2.96 Å)", "B4": "4 B at 1.66 to 1.78 Å, 1 Ir at 2.22 Å and 4 Y at 2.89 to 3.03 Å"}, "shortest_distances_of_other_pairs_Å": {"Y–Y": 3.83}, "lowest_mixture_of_other_formulas": [{"formula": "YIrB4", "space_group": "I4/mmm", "share_of_atoms": 0.462, "formation_energy_eV_per_atom": -0.705, "structure_is_by_analogy": true}, {"formula": "YB4", "space_group": "P4/mbm", "share_of_atoms": 0.288, "formation_energy_eV_per_atom": -0.66, "structure_is_from": "the Materials Project"}, {"formula": "YB12", "space_group": "Fm-3m", "share_of_atoms": 0.25, "formation_energy_eV_per_atom": -0.265, "structure_is_from": "the Materials Project"}], "energy_above_that_mixture_meV_per_atom": -20}, "notes_on_the_results": {"notes": ["The relaxed crystal is itself among the listed phases, one from Alexandria.", "No moments survive from a start with parallel spins."]}, "run_times": {"relaxation_and_ground_state": ["The learned potential PET-MAD, first guess at the structure, which DFT may not use (26 atoms): 11 s on 4 vCPUs (AMD EPYC).", "r²SCAN single point, 2 runs (26 atoms): 17 s (120 k-points, light settings) and 20 s (32 k-points, spin-polarised) on 4 vCPUs (AMD EPYC).", "r²SCAN single point, 2 runs (26 atoms): 11 s (324 k-points) and 11 s (120 k-points, spin-polarised, light settings) on 16 vCPUs (AMD EPYC).", "r²SCAN relaxation (26 atoms, 140 k-points, 6 steps): 12 s on 16 vCPUs (AMD EPYC).", "r²SCAN single point with band energies (26 atoms, 180 k-points, bands at 156 k-points): 15 s on 16 vCPUs (Intel Xeon).", "r²SCAN single point with density of states (26 atoms, 64 k-points, 512-point k-mesh for the density of states): 11 s on 16 vCPUs (AMD EPYC).", "r²SCAN+SOC single point with density of states (26 atoms, 64 k-points, 512-point k-mesh for the density of states): 44 s on 16 vCPUs (AMD EPYC).", "Together these used 31 vCPU-minutes."]}}